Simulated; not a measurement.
{"formula": "Sr2Cu2ZnO2S2", "space_group": "I4/mmm", "property": "Seebeck coefficient against doping and temperature", "of": {"carriers": "electrons"}, "method": {"name": "Boltzmann equation at a constant relaxation time, on r²SCAN's bands with spin–orbit coupling", "program": "The DFT code and BoltzTraP2 26.3.1", "known_error": "In our only tests with gaps over 1 eV in r²SCAN, on three oxides and TiCoSb, whose gaps reach 2.2 eV, it fell short of all 14 measured coefficients, typically by a third. Our checks add no k-points between the lines that a note describes, so a value can occasionally be off by several times what they show, above all where many bands cross near an edge, as in a supercell."}, "notes": ["Each mass is that of one parabolic band with as many electrons and the same conductivity or Seebeck coefficient.", "The values without an axis are for grains of all orientations side by side.", "While one sign of carrier conducts, the coefficient depends on how the relaxation time changes with energy, and not on its length. The second set of values has scattering in proportion to the density of states, which in doped crystals missed measurements by more, nearly always falling short, and sometimes had the wrong sign.", "The highest power factor is sought among the dopings of 10¹⁷ to 10²¹ per cm³ that give the coefficient the carriers' own sign, and leave the Fermi level within 0.5 eV of the gap.", "Doping only moves the Fermi level in the static crystal's bands, which is crude at 10²¹ per cm³. Phonon drag and polarons are left out, and whether the crystal can be so doped or so heated isn't calculated.", "The remaining notes are on the crystal's structure and ground state.", "r²SCAN puts Cu's and Ag's filled d levels too high, so such a compound's gap is typically 0.6 to 1.1 eV too narrow, and can close."], "caution": "Some of these results are doubtful; see the notes after them.", "values": {"net_doping_per_cm3": [1e+18, 1e+19, 1e+20, 1e+21], "seebeck_coefficient_microvolt_per_K": {"300 K": [-307, -131, -35, null], "600 K": [-398, -209, -69, null], "900 K": [-453, -260, -101, null]}, "seebeck_coefficient_with_scattering_by_density_of_states_microvolt_per_K": {"300 K": [-260, -93, -15, null], "600 K": [-346, -160, -34, null], "900 K": [-397, -205, -54, null]}, "seebeck_coefficient_by_axis_microvolt_per_K": {"a": {"300 K": [-307, -131, -35, null], "600 K": [-398, -209, -70, null], "900 K": [-453, -260, -101, null]}, "c": {"300 K": [-307, -131, -35, null], "600 K": [-398, -208, -69, null], "900 K": [-452, -259, -99, null]}}, "conductivity_over_relaxation_time_1e18_per_ohm_m_s": {"300 K": [0.12, 1.1, 9.4, null], "600 K": [0.11, 1.1, 9.2, null], "900 K": [0.1, 1.0, 8.9, null]}, "conductivity_over_relaxation_time_by_axis_1e18_per_ohm_m_s": {"a": {"300 K": [0.11, 1.1, 9.1, null], "600 K": [0.11, 1.0, 8.9, null], "900 K": [0.1, 0.98, 8.6, null]}, "c": {"300 K": [0.12, 1.2, 10, null], "600 K": [0.12, 1.1, 9.7, null], "900 K": [0.11, 1.1, 9.4, null]}}, "undoped_seebeck_coefficient_microvolt_per_K": {"600 K": -521, "900 K": -359}, "undoped_seebeck_coefficient_with_scattering_by_density_of_states_microvolt_per_K": {"600 K": -1025, "900 K": -691}, "undoped_seebeck_coefficient_by_axis_microvolt_per_K": {"a": {"600 K": -289, "900 K": -194}, "c": {"600 K": -1161, "900 K": -810}}, "undoped_conductivity_over_relaxation_time_1e18_per_ohm_m_s": {"600 K": 2.1e-05, "900 K": 0.0021}, "undoped_conductivity_over_relaxation_time_by_axis_1e18_per_ohm_m_s": {"a": {"600 K": 2.3e-05, "900 K": 0.0023}, "c": {"600 K": 1.6e-05, "900 K": 0.0017}}, "undoped_carriers_of_each_sign_per_cm3": {"600 K": 140000000000000.0, "900 K": 1.5e+16}, "fermi_level_above_the_conduction_band_bottom_eV": {"300 K": [-0.02, 0.06, 0.3, null], "600 K": [-0.11, 0.03, 0.29, null], "900 K": [-0.22, -0.02, 0.27, null]}, "conductivity_mass_in_electron_masses": {"300 K": [0.24, 0.25, 0.3, null], "600 K": [0.26, 0.26, 0.31, null], "900 K": [0.27, 0.28, 0.32, null]}, "seebeck_mass_in_electron_masses": {"300 K": [0.23, 0.23, 0.25, null], "600 K": [0.24, 0.24, 0.26, null], "900 K": [0.24, 0.25, 0.26, null]}, "highest_power_factor_over_relaxation_time_1e10_W_per_m_K2_s": {"300 K": 1.9, "600 K": 5.3, "900 K": 9.4}, "doping_at_that_power_factor_per_cm3": {"300 K": 1e+19, "600 K": 3e+19, "900 K": 5e+19}, "seebeck_coefficient_at_that_power_factor_microvolt_per_K": {"300 K": -134, "600 K": -135, "900 K": -138}, "gap_of_these_bands_eV": 1.28}, "structure": {"cell": {"a": 3.99, "c": 17.769}, "sites": [["Sr", "4e", 0, 0, 0.4081], ["Cu", "4d", 0, 0.5, 0.25], ["Zn", "2a", 0, 0, 0], ["O", "4c", 0, 0.5, 0], ["S", "4e", 0, 0, 0.1737]], "relaxed_in": "r²SCAN", "starting_structure": "a calculated one from the Materials Project"}, "ground_state": {"method": "r²SCAN", "program": "dft", "energy_above_hull_meV_per_atom": 76, "magnetic_order": "none"}, "notes_on_the_results": {"notes": ["The bands have a gap of 1.28 eV, against a gap of 1.28 eV without spin–orbit coupling.", "Within 0.3 eV of their bottom, the conduction bands have minima at Γ (one valley).", "The sums count the calculated bands' states within 1.2 eV of the band edges, with BoltzTraP2's limit on the Fermi function's argument (fd._FD_XMAX) set to 60. For the second set, our script finds the mean squared velocity at each energy in bins of 0.005 meV, on up to eight randomly shifted k-meshes.", "BoltzTraP2 interpolated the bands from 335 k-points that symmetry leaves distinct, and misses further points near the edges by about 1 meV. The crystal's lattice planes lie up to 8.9 Å apart, so each k-point near a band edge was put on a line of 16 across the zone, at right angles to those planes. As a check, the sums were repeated with lines of half as many, and with a Fourier series that is smoother from one line to the next, each time with other random shifts. That changes the given tables of Seebeck coefficients and conductivities by 4% or less, with a coefficient's size taken as at least 86 μV/K and at most 500.", "The undoped values hang on the gap, and the coefficient above all on the assumption that electrons and holes have the same relaxation time. At 600 and 900 K they hold only for a perfect crystal, since a real one's defects can outnumber so few carriers. At 300 K so few carriers cross the gap that they aren't given.", "A null Seebeck coefficient at one doping is where the Fermi level would lie over 0.5 eV beyond the gap, which wasn't calculated."]}, "run_times": {"this_property": ["r²SCAN+SOC single point with band energies, 3 runs (9 atoms, 64 k-points): from 10 s (bands at 48 k-points) to 16 s (bands at 77 k-points) on 16 vCPUs (AMD EPYC), summing to 41 s.", "r²SCAN+SOC single point with band energies (9 atoms, 64 k-points, bands at 195 k-points): 2.6 min on 4 vCPUs (Intel Xeon).", "BoltzTraP2, band interpolation and Boltzmann transport, 3 runs (9 atoms, 7 bands): from 13 s (235 irreducible k-points) to 14 s (335 irreducible k-points) on 4 vCPUs (AMD EPYC), summing to 40 s.", "BoltzTraP2, band interpolation and search for valleys (9 atoms, 7 bands, 146 irreducible k-points): 4 s on 4 vCPUs (AMD EPYC).", "Together these used 24 vCPU-minutes."]}}